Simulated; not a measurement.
{"formula": "C6H3Li2N3O7", "space_group": "P2_1", "property": "Seebeck coefficient against doping and temperature", "of": {"carriers": "holes"}, "method": {"name": "Boltzmann equation at a constant relaxation time, on HSE06's bands with spin–orbit coupling, as our own script fitted them to its levels and r²SCAN's", "program": "The DFT code and BoltzTraP2 26.3.1", "known_error": "In our only tests with gaps over 1 eV in r²SCAN, on three oxides and TiCoSb, whose gaps reach 2.2 eV, it fell short of all 14 measured coefficients, typically by a third. Our checks add no k-points between the lines that a note describes, so a value can occasionally be off by several times what they show, above all where many bands cross near an edge, as in a supercell."}, "notes": ["Each mass is that of one parabolic band with as many holes and the same conductivity or Seebeck coefficient.", "While one sign of carrier conducts, the coefficient depends on how the relaxation time changes with energy, and not on its length. The second set of values has scattering in proportion to the density of states, which in doped crystals missed measurements by more, nearly always falling short, and sometimes had the wrong sign.", "The highest power factor is sought among the dopings of 10¹⁷ to 10²¹ per cm³ that give the coefficient the carriers' own sign, and leave the Fermi level within 0.5 eV of the gap.", "Doping only moves the Fermi level in the static crystal's bands, which is crude at 10²¹ per cm³. Phonon drag and polarons are left out, and whether the crystal can be so doped or so heated isn't calculated.", "The remaining notes are on the crystal's structure and ground state.", "The gap in r²SCAN+rVV10 is typically 20 to 30% too narrow, by our tests."], "caution": "Some of these results are doubtful; see the notes after them.", "structure": {"cell": {"a": 4.637, "b": 15.447, "c": 5.984, "beta": 96.22}, "sites": [["Li", "2a", 0.1692, 0, 0.3032], ["Li", "2a", 0.2663, 0.9301, 0.8617], ["C", "2a", -0.0008, 0.261, 0.0615], ["C", "2a", 0.1037, 0.1764, 0.1024], ["C", "2a", 0.0597, 0.3234, 0.8754], ["C", "2a", 0.1444, 0.6689, 0.5857], ["C", "2a", 0.2541, 0.7518, 0.6304], ["C", "2a", 0.2954, 0.1227, 0.9631], ["O", "2a", 0.0812, 0.8911, 0.1407], ["O", "2a", -0.0097, 0.4705, 0.4049], ["O", "2a", 0.3112, 0.0446, 1.0066], ["O", "2a", 0.2507, 0.3038, 0.744], ["O", "2a", 0.4282, 0.1602, 0.8147], ["O", "2a", 0.3659, 0.4154, 0.2729], ["O", "2a", 0.4146, 0.491, 0.5815], ["N", "2a", -0.0278, 0.6321, 0.7203], ["N", "2a", 0.1824, 0.7961, 0.8049], ["N", "2a", 0.2616, 0.4588, 0.4197], ["H", "2a", 0.2006, 0.6321, 0.4426], ["H", "2a", 0.3428, 0.2367, 0.7814], ["H", "2a", 0.4002, 0.7832, 0.5257]], "relaxed_in": "r²SCAN+rVV10", "starting_structure": "a measured one from the Crystallography Open Database"}, "values": {"net_doping_per_cm3": [1e+18, 1e+19, 1e+20, 1e+21], "seebeck_coefficient_microvolt_per_K": {"300 K": [724, 526, 328, 135], "600 K": [767, 569, 370, 167], "900 K": [785, 587, 388, 185]}, "seebeck_coefficient_with_scattering_by_density_of_states_microvolt_per_K": {"300 K": [689, 491, 297, 131], "600 K": [762, 564, 366, 168], "900 K": [783, 585, 386, 184]}, "seebeck_coefficient_by_axis_microvolt_per_K": {"best conducting": {"300 K": [737, 539, 341, 146], "600 K": [773, 574, 375, 171], "900 K": [785, 586, 388, 183]}, "second": {"300 K": [null, null, null, null], "600 K": [null, null, null, null], "900 K": [null, null, null, null]}, "third": {"300 K": [660, 461, 263, 60], "600 K": [722, 523, 325, 130], "900 K": [802, 604, 407, 227]}}, "conductivity_over_relaxation_time_1e18_per_ohm_m_s": {"300 K": [0.0036, 0.036, 0.36, 3.1], "600 K": [0.0027, 0.027, 0.26, 2.4], "900 K": [0.002, 0.02, 0.2, 1.9]}, "conductivity_over_relaxation_time_by_axis_1e18_per_ohm_m_s": {"best conducting": {"300 K": [0.0087, 0.087, 0.87, 8.1], "600 K": [0.0069, 0.069, 0.69, 6.4], "900 K": [0.0054, 0.054, 0.54, 4.9]}, "second": {"300 K": [null, null, null, null], "600 K": [null, null, null, null], "900 K": [null, null, null, null]}, "third": {"300 K": [0.00067, 0.0067, 0.063, 0.38], "600 K": [0.0003, 0.003, 0.029, 0.22], "900 K": [0.00021, 0.0021, 0.021, 0.18]}}, "fermi_level_below_the_valence_band_top_eV": {"300 K": [-0.16, -0.1, -0.04, 0.03], "600 K": [-0.37, -0.25, -0.13, 0.0], "900 K": [-0.59, -0.42, -0.24, -0.04]}, "conductivity_mass_in_electron_masses": {"300 K": [7.8, 7.8, 7.9, 9.0], "600 K": [11, 11, 11, 12], "900 K": [14, 14, 14, 15]}, "seebeck_mass_in_electron_masses": {"300 K": [6.0, 6.0, 5.9, 5.3], "600 K": [4.2, 4.2, 4.1, 3.6], "900 K": [3.2, 3.2, 3.2, 2.8]}, "highest_power_factor_over_relaxation_time_1e10_W_per_m_K2_s": {"300 K": 6.3, "600 K": 6.9, "900 K": 6.4}, "doping_at_that_power_factor_per_cm3": {"300 K": 6e+20, "600 K": 7e+20, "900 K": 9e+20}, "seebeck_coefficient_at_that_power_factor_microvolt_per_K": {"300 K": 180, "600 K": 195, "900 K": 199}, "gap_of_these_bands_eV": 4.27}, "ground_state": {"method": "r²SCAN+rVV10", "program": "dft", "energy_above_hull_meV_per_atom": 351, "magnetic_order": "none"}, "notes_on_the_results": {"notes": ["The holes are so heavy that they may hop rather than move in bands, which the calculation assumes.", "The bands are r²SCAN's, corrected by a fit to HSE06's own levels at 37 k-points. Near the edges the fit misses a point that is left out of it by about 5 meV, on average.", "The bands have a gap of 4.27 eV, against a gap of 2.87 eV in r²SCAN with spin–orbit coupling.", "The sums count the calculated bands' states within 1.2 eV of the band edges, with BoltzTraP2's limit on the Fermi function's argument (fd._FD_XMAX) set to 60. For the second set, our script finds the mean squared velocity at each energy in bins of 0.005 meV, on up to eight randomly shifted k-meshes.", "BoltzTraP2 interpolated the bands from 342 k-points that symmetry leaves distinct, and misses further points near the edges by about 1 meV. The crystal's lattice planes lie up to 15.4 Å apart, so each k-point near a band edge was put on a line of 16 across the zone, at right angles to those planes. As a check, the sums were repeated with lines of half as many, and with a Fourier series that is smoother from one line to the next, each time with other random shifts. That changes the given tables of Seebeck coefficients and conductivities by 4% or less, with a coefficient's size taken as at least 86 μV/K and at most 500. Any that it changes by over 5%, or doesn't give, is null, as is an axis's coefficient wherever its conductivity is. So is any mass or power factor that rests on one, or itself changes by over 10%, or whose best doping isn't settled.", "The values without an axis are for grains of all orientations side by side. In so low a symmetry the axes are the conductivity's principal ones, which are found anew at each doping and temperature. It can conduct under 5% as well along the third as it does at best, so the coefficient there is of little use.", "The remaining notes are on the crystal's structure and ground state.", "Its volume ends 5% smaller than in the measured structure from which it began."]}, "run_times": {"this_property": ["r²SCAN single point (42 atoms, 20 k-points): 26 s on 4 vCPUs (AMD EPYC).", "r²SCAN single point (42 atoms, 96 k-points): 25 s on 16 vCPUs (AMD EPYC).", "r²SCAN single point with band energies, 3 runs (42 atoms, 20 k-points): from 11 s (bands at 10 k-points) to 26 s (bands at 80 k-points) on 16 vCPUs (AMD EPYC), summing to 56 s.", "r²SCAN+SOC single point with band energies, 4 runs (42 atoms, 20 k-points): from 18 s (bands at 7 k-points) to 99 s (bands at 72 k-points) on 16 vCPUs, summing to 4.0 min.", "Gaussian-process model of a hybrid's correction to the bands, 3 runs: 1 to 2 s each on 4 vCPUs (AMD EPYC), summing to 4 s.", "HSE06+SOC single point with band energies, 4 runs (42 atoms, 12 k-points, light settings): from 3.7 min (bands at 9 k-points) to 6.1 min (bands at 6 k-points) on 32 vCPUs (Intel Xeon), summing to 17 min.", "r²SCAN+SOC single point with band energies, 4 runs (42 atoms, 20 k-points): from 2.8 min (bands at 70 k-points) to 3.4 min (bands at 69 k-points) on 16 vCPUs (Intel Xeon), summing to 13 min.", "BoltzTraP2, band interpolation and Boltzmann transport, 3 runs (42 atoms, 36 bands): from 22 s (190 irreducible k-points) to 51 s (342 irreducible k-points) on 4 vCPUs (AMD EPYC), summing to 1.9 min.", "Together these used 14 vCPU-hours."]}}